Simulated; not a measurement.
{"formula": "SmYNCl3", "space_group": "C2/m", "property": "effective masses", "method": {"name": "r²SCAN without spin–orbit coupling or phonons, as the bare bands' conductivity masses, averaged over each edge's carriers at 300 K", "program": "Our DFT code and BoltzTraP2 26.3.1", "known_error": "We have no test with 4f electrons in the core, and in our tests against HSE06 with spin–orbit coupling, r²SCAN's mean masses were 8% off for the electrons of 12 semiconductors and 13% off for the holes of nine, which were mostly too light."}, "notes": ["A carrier's mass is the harmonic mean over directions.", "The distance to the next band is the least at one k-point, among the states within 0.1 eV of the edge.", "Real 4f levels, which are left out, can lie within the gap, and then take the place of a band edge.", "Values are capped at 50 mₑ. A heavier mass is only rough, and the interpolation's noise can make it far too light.", "Coordinates of k are in the reciprocal axes of the conventional cell.", "The remaining notes are on the crystal's structure and ground state.", "Sm is calculated as trivalent, with its 4f electrons held in the core, so their moment and levels are left out. Its PAW file is pslibrary's, regenerated with an added f projector that was set by agreement with VASP.", "Sm's empty 4f level may really lie below the conduction band, and narrow the gap.", "The gap in r²SCAN is usually too narrow, unless a real 4f level lies inside it."], "structure": {"cell": {"a": 15.804, "b": 3.897, "c": 10.641, "beta": 119.47}, "sites": [["Sm", "4i", 0.137, 0, 0.2924], ["Y", "4i", 0.4124, 0, 0.0457], ["N", "4i", 0.4257, 0, 0.8464], ["Cl", "4i", 0.0545, 0, 0.7529], ["Cl", "4i", 0.2246, 0, 0.1116], ["Cl", "4i", 0.3389, 0, 0.4869]], "relaxed_in": "r²SCAN", "starting_structure": "a calculated one from the Open Quantum Materials Database"}, "values": {"electron_mass_mₑ": 1.8, "electron_masses_by_direction_mₑ": {"along b": 1.2, "at 7° from a": 1.6, "at 7° from the normal to the ab plane": 5.7}, "electron_density_of_states_mass_mₑ": 1.8, "effective_density_of_conduction_states_at_300_K_per_cm3": 6.1e+19, "conduction_bottom_at": "zone-boundary point k = (1, 0, 0)", "distance_to_the_next_conduction_band_eV": 1.36, "hole_mass_mₑ": 2.3, "hole_masses_by_direction_mₑ": {"along b": 0.78, "at 6° from c": "over 50", "at 6° from the normal to the bc plane": "over 50"}, "hole_density_of_states_mass_mₑ": 7.5, "effective_density_of_valence_states_at_300_K_per_cm3": 5.2e+20, "valence_top_at": "zone-boundary point k = (0.5, 0.5, 0)", "distance_to_the_next_valence_band_eV": 0.52}, "ground_state": {"method": "r²SCAN", "program": "our DFT code", "energy_above_hull_meV_per_atom": 6, "magnetic_order_without_4f_moments": "none"}, "notes_on_the_results": {"notes": ["Holes, whose edge lies at the zone-boundary point k = (0.5, 0.5, 0): 0.78 mₑ along b, 1800 at 6° from c and 6100 at 6° from the normal to the bc plane, with a harmonic mean of 2.33. Their density-of-states mass, with all bands and valleys, is 7.55 mₑ. At the edge's own wavevector, the next band lies 0.70 eV lower. Among the states within 0.1 eV of the edge, that vertical distance falls to about 0.52 eV."]}, "run_times": {"this_property": ["Our DFT code, r²SCAN single point with band energies, 5 runs (12 atoms, 36 k-points): from 10 s (bands at 64 k-points) to 23 s (bands at 320 k-points) on 16 vCPUs (Intel Xeon), summing to 75 s.", "Our DFT code, r²SCAN single point with band energies (12 atoms, 36 k-points, bands at 1 k-point): 10 s on 4 vCPUs (Intel Xeon).", "BoltzTraP2, band interpolation and Boltzmann transport (12 atoms, 2 bands, 569 irreducible k-points): 4 s on 4 vCPUs (Intel Xeon).", "Together these used 21 vCPU-minutes."]}}